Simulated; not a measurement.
{"formula": "Co4Pt5", "space_group": "I4/mmm", "property": "magnetic ground state among collinear orders", "method": {"name": "r²SCAN", "program": "dft", "known_error": "On metals of V to Ni other than oxides and halides in our tests, it told rightly whether a magnet has a net moment or is an antiferromagnet in 82 of 96, made strong magnets' net moments 14% too large on average, and gave moments to 13 of 22 that have no magnetic order. Its competing phases and elements may have used one too. Put on one zero, their energies agreed within 0.13 meV per atom in nine of ten, but about one magnetic run in fifty ended in another state."}, "notes": ["The moments are spins alone, and a site's is that within a sphere whose radius is about 0.4 of its atom's shortest bond.", "A label such as Pt1 counts that element's sites, in the structure's order.", "The values with spin–orbit coupling rest on a further run, with no atom moved and the spins started along c. All the others leave it out.", "Moments that are too large can reverse the polarisation's sign, as they do in iron.", "r²SCAN puts the magnetic metals Cr, Fe and Co too low in energy beside many of their compounds, so one that has been made can seem unstable, most of all where that element is among its competing phases.", "In our tests r²SCAN made most magnetic metals' net moments too large, a few by over half. A weak moment can be several times too large, and even a large one may not be real."], "caution": "Some of these results are doubtful; see the notes after them.", "values": {"magnetic_order": "ferromagnetic", "kind_of_order_is_decided_in_this_method": true, "net_moment_μB_per_formula_unit": 10.04, "magnetisation_T": 0.96, "site_moments_μB": {"Co": 2.19, "Pt1": 0.42, "Pt2": 0.36}, "spin_polarisation_at_fermi_level_percent": -47, "with_spin_orbit": {"sizes_of_spin_moments_μB": {"Co": 2.18, "Pt": 0.38}, "net_spin_moment_μB_per_formula_unit": 10.05}, "without_it_on_the_same_k_points": {"sizes_of_spin_moments_μB": {"Co": 2.2, "Pt": 0.39}, "net_spin_moment_μB_per_formula_unit": 10.22}, "list_of_orders": [{"order": "parallel spins", "energy_meV_per_magnetic_atom": 0}, {"order": "spins opposed in none of the Co–Co pairs at 2.53 Å and half at 2.85 Å", "energy_meV_per_magnetic_atom": 100}, {"order": "spins opposed in 1/4 of the Co–Co pairs at 2.53 Å and 1/4 at 2.85 Å", "energy_meV_per_magnetic_atom": 150}, {"order": "spins opposed in none of the Co–Co pairs at 2.53 Å and all at 2.85 Å", "energy_meV_per_magnetic_atom": 157}, {"order": "spins opposed in all of the Co–Co pairs at 2.53 Å and all at 2.85 Å", "energy_meV_per_magnetic_atom": 193}]}, "structure": {"cell": {"a": 8.137, "c": 3.7}, "sites": [["Co", "8h", 0.3247, 0.3247, 0], ["Pt", "2a", 0, 0, 0], ["Pt", "8i", 0.3235, 0, 0]], "relaxed_in": "r²SCAN", "starting_structure": "a calculated one from the Alexandria database"}, "ground_state": {"method": "r²SCAN", "program": "dft", "energy_above_hull_meV_per_atom": 38}, "notes_on_the_results": {"notes": ["By their coarse meshes of k-points, the list's energies can be several meV off.", "The polarisation is averaged over about 0.1 eV, and is negative since it favours the minority spin.", "This is the lowest state found from 13 collinear starts. The list's distances and energies, per Co, are from rougher runs with fewer k-points, on the structure relaxed from parallel spins. With the two compared states relaxed and with the full k-points, the best other state lies 96 meV per Co higher. The list leaves out further states, from +177 up."]}}